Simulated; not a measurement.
{"formula": "Ni0.875Mg0.125MoO4", "space_group": "P2/c", "property": "random alloy", "of": {"alloy": "Ni1-xMgxMoO4", "x": 0.125}, "method": {"name": "r²SCAN+U (U = 2.4 eV on Ni and 2.7 eV on Mo) on a special quasirandom cell of 96 atoms, at 0 K and without the entropy of mixing; the gap is HSE06's without spin–orbit coupling, from that cell's highest filled level to its lowest empty one", "program": "The DFT code, and icet 4.0 for the arrangement", "known_error": "In our tests on 44 magnetic insulators of 3d metals, HSE06 missed the measured gap, mostly an edge of absorption, by 0.7 eV on average, and was usually too wide."}, "notes": ["The gap is that of one small arrangement, whose outermost levels may lie on a few atoms, so it can differ in a larger cell.", "In our tests two codes' mixing energies differed by up to 1.3 meV per atom, which here would be 0.07 eV in the interaction parameter.", "r²SCAN+U can choose the wrong magnetic order for an end member, or give one to a crystal that really has none.", "The cell holds only 2 Mg atoms, so it is a rough stand-in for a random alloy.", "The distances are means over each shared site's 6 nearest atoms.", "The formation energy is relative to hcp Mg, Ni's fitted energy, Mo's fitted energy and O₂'s fitted energy."], "structure": {"cell": {"a": 4.613, "b": 5.686, "c": 4.871, "beta": 90.69}, "sites": [[{"Ni": 0.875, "Mg": 0.125}, "2e", 0, 0.1628, 0.25], ["Mo", "2f", 0.5, 0.6866, 0.25], ["O", "4g", 0.2426, 0.1218, 0.9051], ["O", "4g", 0.2803, 0.3923, 0.4347]], "relaxed_in": "r²SCAN+U", "starting_structure": "one between the relaxed NiMoO4 and MgMoO4, both begun in the structure of NiMoO4, which is a calculated one from the Materials Project"}, "values": {"band_gap_eV": 3.32, "mixing_energy_meV_per_atom": 0.4, "interaction_parameter_eV_per_shared_site": 0.02, "formation_energy_eV_per_atom": -1.825, "net_spin_moment_μB_per_atom": 0.0, "mean_sizes_of_spin_moments_in_atomic_spheres_μB": {"Ni": 1.69}, "density_g_per_cm3": 5.57, "volume_Å3_per_atom": 10.65, "volume_above_vegards_law_percent": -0.1, "mean_nearest_neighbour_distances_Å": {"Ni–O": 2.06, "Mg–O": 2.08}}, "ground_state": {"method": "r²SCAN+U", "program": "dft", "energy_above_hull_meV_per_atom": 0}, "notes_on_the_results": {"notes": ["The cell's spins were started in the antiferromagnetic order that was found for NiMoO4. No other start was tried, so a lower state may exist, and a real alloy's spins may be disordered. The mixing energy is taken from each end member's own lowest state, which for MgMoO4 has no moments.", "The structure is the supercell's average, in NiMoO4's symmetry, and the atoms lie up to 0.05 Å from its sites. A learned potential took the relaxation's first steps, and DFT finished it."]}, "run_times": {"this_property": ["r²SCAN+U single point, 14 runs: from 7 s (12 atoms, 72 k-points, light settings) to 2.0 min (24 atoms, 150 k-points, spin-polarised) on 4 vCPUs, summing to 5.0 min.", "r²SCAN+U single point, 7 runs (spin-polarised): from 7 s (24 atoms, 45 k-points, light settings) to 14 s (12 atoms, 300 k-points) on 16 vCPUs, summing to 65 s.", "r²SCAN+U relaxation (12 atoms, 72 k-points, spin-polarised, 7 steps): 22 s on 4 vCPUs (Intel Xeon 6975P-C).", "r²SCAN+U single point with band energies, 2 runs (24 atoms, 150 k-points, spin-polarised): 24 s (bands at 91 k-points) and 65 s (bands at 50 k-points) on 16 vCPUs.", "r²SCAN+U single point with band energies (24 atoms, 150 k-points, bands at 30 k-points, spin-polarised): 4 s on one H100 GPU.", "The learned potential PET-MAD, first guess at the structure, which DFT may not use (12 atoms): 15 s on 4 vCPUs (AMD EPYC).", "r²SCAN+U single point, 2 runs (12 atoms): 12 s (72 k-points, spin-polarised) and 18 s (300 k-points) on 4 vCPUs (Intel Xeon).", "r²SCAN+U single point (96 atoms, 4×4×4 k-mesh, spin-polarised): 10 min on 16 vCPUs (Intel Xeon).", "r²SCAN+U relaxation (12 atoms, 72 k-points, 6 steps): 17 s on 4 vCPUs (Intel Xeon).", "r²SCAN+U relaxation (96 atoms, 12 k-points, spin-polarised, 6 steps): 3.6 min on 16 vCPUs (Intel Xeon).", "r²SCAN+U single point with band energies, 4 runs: from 7 s (12 atoms, 300 k-points, bands at 139 k-points) to 16 min (96 atoms, 4×4×4 k-mesh, bands at 36 k-points, spin-polarised) on 16 vCPUs (Intel Xeon), summing to 45 min.", "r²SCAN+U single point with band energies, 2 runs (12 atoms, 300 k-points): 16 s (bands at 17 k-points) and 23 s (bands at 20 k-points) on 4 vCPUs (Intel Xeon).", "The learned potential PET-OMat, relaxations of the shaken end members, with the choice of their supercell (96 atoms): 43 s on 4 vCPUs (AMD EPYC).", "icet and the learned potential PET-OMat, search for a special quasirandom structure, and its relaxation to start DFT from (96 atoms): 45 s on 4 vCPUs (AMD EPYC).", "HSE06 single point with band energies (96 atoms, 8 k-points, bands at 2 k-points, spin-polarised): 9.8 min on 32 vCPUs (Intel Xeon).", "Together these used 22 vCPU-hours and 4 s of an H100.", "Its runs, timed or not, include those on its pure end members."]}}